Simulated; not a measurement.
{"formula": "NaPaOS2", "space_group": "Cmcm", "property": "band gap", "method": {"name": "HSE06, without phonons or spin–orbit coupling, but for the values that name the coupling", "program": "dft", "known_error": "In our three tests on gaps that end in an empty f level, HSE06 without spin–orbit coupling lay 0 to 1.1 eV above the measured optical gap."}, "notes": ["The change that spin–orbit coupling makes to the gap is from HSE06 made self-consistent with it.", "Coordinates of k are in the reciprocal axes of the conventional cell.", "The remaining notes are on the crystal's structure and ground state.", "Few compounds of Pa have been made, so a missing competing phase is likelier than usual."], "values": {"band_gap_eV": 1.94, "gap_type": "direct", "valence_top_at": "zone-boundary point k = (0, 1, 0)", "conduction_bottom_at": "zone-boundary point k = (0, 1, 0)", "least_direct_gap_eV": 1.94, "band_gap_with_spin_orbit_eV": 1.89, "least_direct_gap_with_spin_orbit_eV": 1.89}, "structure": {"cell": {"a": 3.663, "b": 13.19, "c": 8.266}, "sites": [["Na", "4a", 0, 0, 0], ["Pa", "4c", 0, 0.2692, 0.25], ["O", "4c", 0, 0.8535, 0.25], ["S", "8f", 0, 0.3498, 0.5636]], "relaxed_in": "r²SCAN", "starting_structure": "a calculated one from the Alexandria database"}, "ground_state": {"method": "r²SCAN", "program": "dft", "energy_above_hull_meV_per_atom": 28, "band_gap_eV": 1.23, "band_gap_with_spin_orbit_eV": 1.17, "magnetic_order": "none"}, "run_times": {"this_property": ["HSE06 single point with band energies (10 atoms, 80 k-points, bands at 2 k-points): 63 s on 16 vCPUs (Intel Xeon).", "HSE06 single point (10 atoms, 24 k-points): 24 s on 16 vCPUs (Intel Xeon).", "HSE06+SOC single point (10 atoms, 24 k-points): 3.2 min on 16 vCPUs (Intel Xeon).", "Together these used 74 vCPU-minutes."]}}